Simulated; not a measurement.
{"material": "amorphous SiO₂/largely crystalline HfO₂ with an oxide layer of 75% Li and 25% Na", "family": "dipole layers between amorphous silica and largely crystalline hafnia", "design": {"dopant": "Li", "codopant": "Na", "share": 25}, "added_cations_1e14_per_cm2": {"Li": 5.44, "Na": 1.81}, "method": "Learned potentials made this structure. NEP89 quenched the two films, and PET-MAD relaxed them, and then, with every mass set to 25 u, melted the middle of the stack at 5000 K, held it at 3200 K for 4.5 ps, cooled it to 1400 K in 9 ps and then to 100 K, and relaxed it. r²SCAN at 500 eV (PAW, Γ point, dipole correction) then relaxed it for up to 12 steps, towards 0.12 eV/Å. Atoms tagged 0 stayed where the potentials put them, and those tagged 2 moved as one body. The undoped stacks' and crystalline oxides' values were calculated beforehand in the DFT code, with the same PAW files. A threshold shift is the vacuum step of a blank, which is the same stack with a layer of HfO₂, less this stack's.", "check_against_measurements": "This method missed its check: for six elements, differences between mean shifts were 0.32 V off, where 0.25 was allowed and predicting no change gives 0.44. That supports a large change's direction, and not its size. The other quantities are unchecked. No measured shift was compared for Li. No measured shift was compared for Na.", "limits": "There is no silicon channel, gate metal or fixed charge, and the layer was put at the interface by hand. The potentials have no explicit long-range electrostatics. PET-MAD's energies favour large dipoles more than r²SCAN's do, so it probably exaggerates differences between layers. The slab's free faces can set its gap. The melt's height is fixed by an assumed volume for each oxide, which the added thickness mostly repeats.", "note": "This is one small glass. Its step scatters from glass to glass by 0.6 to 1.2 V, depending on the layer, so only the mean of many is a prediction. A state's shares are as the DFT code divides it among the atoms, and another division would give other shares.", "zero_of_the_shifts": "The blank only adds HfO₂ to HfO₂, which should shift nothing, yet its vacuum step lies 0.26 ± 0.05 V from that of the stack with no layer, for an unknown cause. So the zero of these shifts is unsure by about that much, and those from the blank were mostly more negative than the measured ones.", "threshold_shift_of_all_cells_V": {"mean": -1.028, "standard_error": 0.078, "cells": 127, "mean_from_the_stack_with_no_layer": -0.762}, "r2SCAN": {"vacuum_step_hafnia_less_silica_eV": -0.003, "slab_gap_eV": 4.173, "highest_filled_state_shares": {"Si": 0.0, "O": 0.96, "Hf": 0.04, "Li": 0.0, "Na": 0.0}, "lowest_empty_state_shares": {"Si": 0.17, "O": 0.69, "Hf": 0.04, "Li": 0.03, "Na": 0.07}, "threshold_shift_V": -1.69, "largest_force_left_eV_per_angstrom": 0.108, "dopants": {"Li": {"effective_coordination_number": 3.08, "oxygen_bond_angstrom": 1.998, "share_of_its_oxygens_on_Si": 0.58, "share_of_its_oxygens_on_Hf": 0.95}, "Na": {"effective_coordination_number": 4.7, "oxygen_bond_angstrom": 2.459, "share_of_its_oxygens_on_Si": 1.0, "share_of_its_oxygens_on_Hf": 0.2}}, "Si_O_Si_bridges": 40, "oxygens_on_one_Si": 17, "O_O_bonds": 0}, "structure_from_the_learned_potentials": {"cell_angstrom": [10.5, 10.5, 28.0], "elements": "Si O O O O O Si O O O O O Si Si O Si O O O Si O O O Si O Si Si Si O O Si Si O Si Si Si O O O Si Si O Si O O Si O O O O O Si O Si O O O O Si O Si O Si O O O O O O O O O O O O O O O Hf Hf O O O O O Hf Hf Hf Hf O O O O O O O Hf O Hf Hf O Hf O Hf Hf O O O O O Hf O O O O O O Hf O O O Hf O O Hf Hf O Hf O O Hf O Hf Hf O Hf O O O O O O Hf Hf Li Li O Na O O O Li Li Li Na Li", "tags": "110111110011111110000100100001110110001000001000001010101010001011100111111222121221212111212211212222212221112112122112121111122212212211122211111111111111", "positions_angstrom": [[0.216, 2.371, 11.737], [8.827, 4.747, 13.76], [5.498, 1.942, 7.905], [1.266, 7.326, 12.4], [10.306, 1.509, 13.05], [3.671, 8.153, 9.787], [2.639, 6.983, 9.445], [7.988, 7.529, 11.698], [8.62, 5.064, 6.805], [3.021, 6.167, 8.111], [9.948, 3.822, 11.652], [7.463, 4.878, 11.566], [5.02, 8.132, 10.753], [8.478, 3.97, 12.43], [4.39, 1.91, 12.529], [5.801, 5.633, 16.308], [5.722, 6.618, 10.786], [2.45, 4.68, 5.902], [6.457, 4.384, 8.134], [3.416, 8.642, 6.366], [3.221, 0.674, 7.545], [8.124, 6.034, 9.418], [1.993, 8.897, 7.162], [6.089, 3.212, 7.083], [8.604, 9.859, 12.849], [8.752, 9.887, 7.427], [2.376, 6.126, 6.596], [6.188, 8.374, 7.917], [5.011, 3.895, 6.079], [3.701, 1.598, 10.009], [2.763, 6.585, 12.195], [3.119, 1.636, 11.553], [9.232, 0.253, 6.128], [7.298, 6.303, 10.848], [8.124, 8.347, 13.173], [0.744, 7.982, 7.689], [3.233, 3.182, 7.898], [9.786, 8.64, 7.6], [1.094, 7.552, 9.225], [7.53, 5.58, 7.921], [8.826, 3.444, 6.706], [0.48, 1.343, 7.745], [0.002, 1.269, 6.186], [3.533, 9.895, 5.336], [2.527, 5.966, 10.692], [3.462, 3.5, 6.298], [7.404, 2.807, 6.235], [4.726, 8.61, 7.299], [8.807, 0.345, 8.746], [3.287, 2.171, 5.392], [5.536, 4.014, 16.458], [3.953, 1.818, 8.447], [1.823, 2.611, 11.63], [2.821, 0.724, 5.939], [7.466, 2.643, 15.108], [9.991, 2.781, 5.779], [3.968, 7.674, 12.25], [9.069, 2.975, 8.248], [6.584, 2.733, 16.466], [6.768, 6.92, 7.499], [9.789, 1.638, 8.806], [0.836, 6.633, 6.758], [0.53, 7.505, 13.842], [7.237, 9.408, 7.253], [5.513, 9.443, 11.618], [10.274, 1.658, 10.326], [2.931, 5.39, 13.221], [3.229, 7.18, 5.685], [1.272, 0.677, 5.425], [9.4, 7.478, 13.801], [7.807, 2.505, 12.517], [6.153, 8.646, 9.487], [4.8, 6.011, 15.076], [2.608, 4.011, 16.399], [2.414, 10.13, 17.157], [10.146, 5.162, 22.615], [2.089, 5.168, 22.654], [7.657, 3.42, 20.846], [4.583, 10.354, 13.078], [0.941, 10.412, 22.235], [2.746, 7.168, 16.404], [10.183, 3.411, 20.658], [2.09, 8.661, 22.654], [1.404, 7.732, 18.456], [4.89, 5.174, 22.596], [1.535, 0.431, 18.682], [3.521, 8.666, 21.12], [9.45, 3.411, 18.314], [2.813, 5.528, 15.214], [1.009, 8.886, 14.53], [4.892, 1.673, 22.598], [8.267, 0.069, 15.835], [10.183, 6.914, 20.658], [4.932, 6.918, 20.638], [3.103, 1.74, 18.988], [9.693, 4.117, 16.49], [8.774, 5.169, 21.142], [6.609, 9.429, 17.64], [8.773, 1.67, 21.142], [0.941, 6.914, 22.237], [7.659, 6.921, 20.847], [6.182, 10.422, 22.23], [4.891, 8.671, 22.594], [1.208, 8.658, 16.597], [0.942, 3.413, 22.237], [2.403, 10.414, 20.836], [4.931, 3.417, 20.641], [3.811, 8.76, 19.076], [6.908, 8.322, 14.209], [8.737, 5.223, 19.043], [6.183, 3.42, 22.229], [3.418, 5.119, 19.024], [8.788, 8.445, 18.991], [7.331, 5.171, 22.659], [5.341, 6.54, 17.59], [2.405, 3.417, 20.839], [10.146, 8.67, 22.614], [6.216, 10.02, 15.743], [5.757, 1.32, 16.568], [2.092, 1.663, 22.654], [8.815, 1.428, 18.991], [6.183, 6.921, 22.226], [0.719, 2.201, 18.175], [7.354, 5.946, 16.044], [3.47, 7.028, 18.333], [9.21, 5.658, 15.46], [4.499, 9.429, 14.802], [3.522, 1.666, 21.122], [7.333, 1.673, 22.664], [7.655, 10.423, 20.848], [2.265, 3.598, 18.296], [7.33, 8.673, 22.66], [3.521, 5.169, 21.122], [8.528, 10.208, 17.979], [2.402, 6.916, 20.835], [8.773, 8.672, 21.14], [0.72, 4.881, 18.53], [10.47, 10.01, 17.551], [2.701, 0.167, 12.165], [4.93, 10.42, 20.641], [10.15, 1.663, 22.61], [10.181, 10.41, 20.655], [10.175, 6.683, 18.591], [8.348, 1.128, 13.989], [5.998, 2.535, 13.345], [6.318, 3.595, 19.238], [6.351, 0.59, 13.856], [7.498, 10.194, 10.698], [7.45, 3.094, 17.782], [9.967, 7.252, 16.67], [0.833, 6.163, 14.713], [5.014, 10.176, 18.73], [6.777, 7.628, 18.51], [1.061, 10.426, 13.231], [10.48, 5.961, 10.719], [5.152, 7.568, 14.062]]}, "structure_after_r2SCAN": {"cell_angstrom": [10.5, 10.5, 28.0], "elements": "Si O O O O O Si O O O O O Si Si O Si O O O Si O O O Si O Si Si Si O O Si Si O Si Si Si O O O Si Si O Si O O Si O O O O O Si O Si O O O O Si O Si O Si O O O O O O O O O O O O O O O Hf Hf O O O O O Hf Hf Hf Hf O O O O O O O Hf O Hf Hf O Hf O Hf Hf O O O O O Hf O O O O O O Hf O O O Hf O O Hf Hf O Hf O O Hf O Hf Hf O Hf O O O O O O Hf Hf Li Li O Na O O O Li Li Li Na Li", "tags": "110111110011111110000100100001110110001000001000001010101010001011100111111222121221212111212211212222212221112112122112121111122212212211122211111111111111", "positions_angstrom": [[0.352, 2.303, 11.709], [8.984, 4.632, 13.734], [5.498, 1.942, 7.905], [1.407, 7.144, 12.402], [10.469, 1.42, 13.013], [3.705, 8.078, 9.842], [2.65, 6.944, 9.465], [8.11, 7.421, 11.692], [8.62, 5.064, 6.805], [3.021, 6.167, 8.111], [10.102, 3.761, 11.629], [7.613, 4.785, 11.534], [5.077, 8.0, 10.782], [8.628, 3.872, 12.401], [4.55, 1.88, 12.516], [6.001, 5.429, 16.246], [5.84, 6.514, 10.715], [2.45, 4.68, 5.902], [6.457, 4.384, 8.134], [3.416, 8.642, 6.366], [3.221, 0.674, 7.545], [8.197, 6.0, 9.383], [1.993, 8.897, 7.162], [6.089, 3.212, 7.083], [8.794, 9.715, 12.824], [8.752, 9.887, 7.427], [2.376, 6.126, 6.596], [6.188, 8.374, 7.917], [5.011, 3.895, 6.079], [3.786, 1.548, 10.006], [2.872, 6.354, 12.168], [3.265, 1.581, 11.572], [9.232, 0.253, 6.128], [7.408, 6.212, 10.837], [8.306, 8.214, 13.172], [0.744, 7.982, 7.689], [3.233, 3.182, 7.898], [9.786, 8.64, 7.6], [1.116, 7.542, 9.227], [7.53, 5.58, 7.921], [8.826, 3.444, 6.706], [0.48, 1.343, 7.745], [0.002, 1.269, 6.186], [3.533, 9.895, 5.336], [2.569, 5.836, 10.636], [3.462, 3.5, 6.298], [7.404, 2.807, 6.235], [4.726, 8.61, 7.299], [8.807, 0.345, 8.746], [3.287, 2.171, 5.392], [5.765, 3.812, 16.395], [3.953, 1.818, 8.447], [1.955, 2.54, 11.608], [2.821, 0.724, 5.939], [7.713, 2.485, 15.094], [9.991, 2.781, 5.779], [4.097, 7.412, 12.227], [9.069, 2.975, 8.248], [6.812, 2.541, 16.442], [6.768, 6.92, 7.499], [9.789, 1.638, 8.806], [0.836, 6.633, 6.758], [0.695, 7.338, 13.849], [7.237, 9.408, 7.253], [5.589, 9.268, 11.696], [10.35, 1.624, 10.298], [3.038, 5.142, 13.173], [3.229, 7.18, 5.685], [1.272, 0.677, 5.425], [9.571, 7.332, 13.786], [7.976, 2.402, 12.483], [6.15, 8.619, 9.492], [4.992, 5.801, 15.01], [2.824, 3.796, 16.371], [2.633, 9.87, 17.16], [10.38, 4.885, 22.609], [2.323, 4.891, 22.648], [7.891, 3.143, 20.84], [4.754, 10.314, 13.113], [1.175, 10.135, 22.229], [2.966, 6.922, 16.39], [10.417, 3.134, 20.652], [2.324, 8.384, 22.648], [1.621, 7.465, 18.445], [5.124, 4.897, 22.59], [1.759, 0.183, 18.679], [3.755, 8.389, 21.114], [9.69, 3.159, 18.292], [3.007, 5.305, 15.182], [1.2, 8.708, 14.532], [5.126, 1.396, 22.592], [8.492, -0.099, 15.789], [10.417, 6.637, 20.652], [5.166, 6.641, 20.632], [3.314, 1.481, 18.978], [9.907, 3.894, 16.463], [9.008, 4.892, 21.136], [6.838, 9.201, 17.582], [9.007, 1.392, 21.136], [1.175, 6.637, 22.231], [7.893, 6.644, 20.841], [6.416, 10.145, 22.224], [5.125, 8.394, 22.588], [1.437, 8.404, 16.595], [1.176, 3.136, 22.231], [2.637, 10.137, 20.83], [5.165, 3.14, 20.636], [4.033, 8.48, 19.065], [7.093, 8.198, 14.213], [8.971, 4.959, 19.036], [6.417, 3.144, 22.223], [3.649, 4.84, 19.011], [9.003, 8.187, 18.973], [7.565, 4.894, 22.653], [5.531, 6.307, 17.538], [2.639, 3.14, 20.834], [10.38, 8.393, 22.608], [6.454, 9.83, 15.707], [5.986, 1.133, 16.509], [2.326, 1.386, 22.648], [9.043, 1.165, 18.967], [6.417, 6.644, 22.221], [0.946, 1.945, 18.126], [7.553, 5.774, 16.008], [3.681, 6.752, 18.333], [9.417, 5.448, 15.47], [4.69, 9.326, 14.783], [3.756, 1.389, 21.116], [7.567, 1.396, 22.658], [7.889, 10.146, 20.842], [2.491, 3.344, 18.269], [7.564, 8.396, 22.654], [3.755, 4.892, 21.116], [8.764, 9.96, 17.958], [2.636, 6.64, 20.829], [9.007, 8.395, 21.135], [0.943, 4.612, 18.515], [10.692, 9.752, 17.541], [2.862, 0.115, 12.195], [5.164, 10.142, 20.635], [10.384, 1.386, 22.605], [10.415, 10.133, 20.649], [10.389, 6.43, 18.596], [8.547, 0.998, 13.967], [6.189, 2.448, 13.322], [6.564, 3.3, 19.26], [6.554, 0.479, 13.803], [7.594, 10.04, 10.763], [7.671, 2.867, 17.768], [10.164, 7.019, 16.677], [1.02, 6.0, 14.716], [5.253, 9.864, 18.738], [7.024, 7.374, 18.405], [1.236, 10.305, 13.242], [10.549, 5.923, 10.759], [5.309, 7.428, 14.031]]}, "run_times": ["melt and quench of 2 cells with the learned potential PET-MAD, 64 runs (156 atoms): 2,222 to 4,991 s each on 4 vCPUs (AMD EPYC, Intel Xeon).", "r²SCAN relaxation, 127 runs (156 atoms): 95 to 758 s each on 16 vCPUs (AMD EPYC, Intel Xeon).", "HSE06 single point, 4 runs (156 atoms): 324 to 595 s each on 16 vCPUs (AMD EPYC, Intel Xeon)."]}